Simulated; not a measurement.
{"formula": "SrNiAs", "space_group": "P6_3/mmc", "property": "magnetic moments under pressure", "method": {"name": "r²SCAN, from cells of slightly less and more volume with the shape and atoms relaxed, at 0 K", "program": "dft", "known_error": "In our tests of r²SCAN on three strongly magnetic metals, the net moment's fall with pressure was within 12% of the measured one in two of them, but three times too small in YFe₂, and in 29 crystals whose d ln m/d ln V was 1 or more, another meta-GGA found no magnetic order in half, and typically differed by a factor of two in the rest."}, "caution": "The crystal's structure or ground state is in some doubt; see the notes after the results.", "values": {"log_moment_slope_with_log_volume": 0.68, "hydrostatic_bulk_modulus_GPa": 72.6}, "structure": {"cell": {"a": 4.062, "c": 9.042}, "sites": [["Sr", "2a", 0, 0, 0], ["Ni", "2c", "1/3", "2/3", 0.25], ["As", "2d", "1/3", "2/3", 0.75]], "relaxed_in": "r²SCAN", "starting_structure": "a calculated one from the Open Quantum Materials Database"}, "ground_state": {"method": "r²SCAN", "program": "dft", "energy_above_hull_meV_per_atom": 10, "magnetic_order": "ferromagnetic", "kind_of_order_is_decided_in_this_method": false}, "notes_on_the_results": {"notes": ["With 2% less and more volume (steps of 0.02 in ln V), and the shape and atoms relaxed, in the same magnetic order, the pressure changes by +1.51 and −1.39 GPa, which is a bulk modulus of 72.6 GPa. Each 1% of volume changes a by 0.25% and c by 0.49%.", "The integral of the spin density's size, which is 0.09 μB per atom, changes by −1.28% when squeezed and by +1.45% when stretched, so d ln m/d ln V is 0.68. The net moment changes by −0.002 and +0.002 μB per formula unit.", "The remaining notes are on the crystal's structure and ground state.", "The magnetic order is undecided, since the lowest states are too close to rank with confidence. DFT often gives a metal weak moments that the real one lacks, so this one's may not be real."]}, "run_times": {"this_property": ["r²SCAN relaxation in a fixed cell, 5 runs (6 atoms, 864 k-points, spin-polarised, 1 step): 6 to 7 s each on 16 vCPUs (AMD EPYC), summing to 33 s."]}}